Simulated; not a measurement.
{"formula": "SrMgH4", "space_group": "Cmc2_1", "property": "spin–orbit splittings at the band edges", "method": {"name": "r²SCAN with spin–orbit coupling", "program": "dft", "known_error": "In our tests on 11 semiconductors with no atom heavier than tellurium, r²SCAN's split-off energies were typically 5% under the measured ones (in Carrier and Wei, arXiv:cond-mat/0403409), while its gaps are usually too narrow, and its spin splittings have had only one test against measurement (Sakano et al., arXiv:1205.3005)."}, "notes": ["The bands, and so the gap, were made self-consistent with spin–orbit coupling, with no atom moved.", "Coordinates of k are in the reciprocal axes of the conventional cell.", "The remaining notes are on the crystal's structure and ground state.", "The gap in r²SCAN is typically 20 to 30% too narrow, by our tests."], "caution": "The crystal's structure or ground state is in some doubt; see the notes after the results.", "structure": {"cell": {"a": 3.956, "b": 13.513, "c": 5.562}, "sites": [["Sr", "4a", 0, 0.1515, 0], ["Mg", "4a", 0, 0.4153, 0.0444], ["H", "4a", 0, 0.0752, 0.5733], ["H", "4a", 0, 0.3, 0.2464], ["H", "4a", 0, 0.3338, 0.7682], ["H", "4a", 0, 0.4616, 0.3858]], "relaxed_in": "r²SCAN", "starting_structure": "a calculated one from the Materials Project"}, "values": {"r²SCAN_gap_without_the_coupling_eV": 3.2, "r²SCAN_gap_with_the_coupling_eV": 3.2, "valence_top_at": "zone-boundary point k = (0, 1, 0)", "conduction_bottom_at": "near k = (0.29, 0.01, 0.01)", "valence_spin_splitting_meV": 0, "valence_spin_splitting_coefficient_α_eV_Å": "under 0.05", "conduction_spin_splitting_meV": 3}, "ground_state": {"method": "r²SCAN", "program": "dft", "energy_above_hull_meV_per_atom": 0, "magnetic_order": "none"}, "notes_on_the_results": {"notes": ["Without the coupling, neither edge is a threefold level that lies clear of the other bands, so no split-off energy is given.", "Spins at the valence edge: the band's two branches lie within 1 meV of each other. Near the zone-boundary point k = (0, 1, 0) they have no splitting that is linear in k, or one with a coefficient under 0.05 eV Å.", "Spins at the conduction edge: the band's two branches lie 3.3 meV apart. The edge is a valley away from the k-points at which time reversal makes them meet, so it has no linear coefficient. Of such points the band comes nearest to the edge at the zone-boundary point k = (0.5, 0.5, 0), 263 meV higher, near which its branches part by 2αk, with α of 0.09 eV Å roughly along [3 1 0] and next to nothing across it.", "The remaining notes are on the crystal's structure and ground state.", "Learned potentials relaxed some other structures of this formula and put them higher, and DFT didn't calculate them, so one may still be lower."]}, "run_times": {"this_property": ["r²SCAN+SOC single point with band energies (12 atoms, 72 k-points, with a search for the band edges over many further k-points): 13 s on 16 vCPUs (AMD EPYC)."]}}